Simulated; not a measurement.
{"material": "amorphous Si₀.₆Hf₀.₄O₁.₄₅N₀.₃₆ on monolayer WS₂", "family": "amorphous insulators on monolayer channels", "design": {"channel": "WS2", "host": "Si", "guest": "Hf", "share": 0.4, "nitrogen": 0.2}, "what": "one periodic stack of amorphous Si₀.₆Hf₀.₄O₁.₄₅N₀.₃₆ and monolayer WS₂, with two interfaces", "formula": "Hf17W12H8N16O66S24Si26", "method": "A stack is periodic, with one perfect trigonal prismatic sheet of 12 formula units between the two faces of a film of the insulator. The film was melted and quenched alone by the learned potential PET-MAD, with every mass set to 25 u, and four hydrogens on each face, which extra anions balance (two H₂O in an oxide). Restraints kept it within 21 Å, the anions apart, and each hydrogen on an anion near its face. That potential, with D3's dispersion, laid the sheet on the film and set the stack's height. Then r²SCAN+rVV10 relaxed its atoms for up to about eight steps at Γ, and r²SCAN at one other k-point lined up the sheet and the film's middle by the potentials at their atoms. The insulator's edges are medians over 6 cells of the glass alone, which PET-MAD quenched and r²SCAN relaxed. They are from PBE0 with 1/ε∞ of exact exchange, in one snapshot of PET-MAD's zero-point and 300 K vibrations. The sheet is cut from the 2H crystal, as r²SCAN+rVV10 relaxes that. Its edges are the free sheet's in HSE06, each moved as spin–orbit coupling moves r²SCAN's. The code is our DFT code, but for the crystal, the spin–orbit shifts and the glass's ε∞, which are VASP's.", "check_against_measurements": {"summary": "This method failed its check, against 20 barriers for holes by photoemission on MoS₂ and WS₂ of one or more layers. A change of insulator was 1.31 eV off (root mean square), where 0.5 was allowed and predicting no change gives 1.28. The values were 1.0 eV off, and the worst, one each of TiO₂ and ZnO, 2.5 eV. Three changes of channel on silica were 0.95 eV off, against 0.57. Six conduction edges by internal photoemission were from 0.4 eV too low to 1.4 eV too high. These figures are from before hydrogen was tethered to the anions in the melt. The channel's gap, which the barrier for electrons subtracts, is unchecked, as are the density, the permittivity and the bonds.", "properties": {}}, "caveats": ["The barriers rest on the dipoles of the film's faces, which the potential and the assumed amount of hydrogen set, and the standard errors leave that out. The potential feels no long-range field, and nothing keeps a film unpolarised. So a stack's barriers are for the film's middle, between faces whose own can differ by 2 eV. An insulator that is grown on a sheet may meet it quite differently, and its screening of the sheet's gap isn't included.", "A stack has a gap if r²SCAN gives it over 0.3 eV at its one k-point. The others are averaged in, and the mean is unsound if they are the majority.", "By our own rule, a cell is partly crystallised if its cations' strongest Bragg peak is over half a perfect crystal's. Glassy ones have 0.15 to 0.4 of it, and some lie between.", "The hybrid's gaps of these glasses can miss those of real films by about 2 eV either way. Silica's is 9.9 eV against a measured 8.9 (Afanas'ev and Stesmans, 2000).", "The quick quench leaves defects in some films, such as molecules of water, or silicon with under four anions."], "against_photoemission": "This very pair wasn't compared. In the check's SiO₂ on monolayer WS₂, the barrier for holes is 0.97 eV above one group's measured value. In the check's SiO₂ on multilayer WS₂, the insulator's conduction edge over the channel's valence edge is 0.59 eV above one group's measured value, and the barrier for holes is 0.85 eV above one group's measured value. Nitrogen moves the valence edge, and this design may miss by another amount.", "this_stack": {"electron_barrier_ev": 0.707, "hole_barrier_ev": 3.503, "r2scan_gap_at_one_k_point_ev": 0.052}, "mean_of_all_stacks": {"electron_barrier_ev": 1.906, "hole_barrier_ev": 2.307, "percent_with_a_gap": 93.75}, "partly_crystallised": false, "strongest_bragg_peak_of_the_cations": 0.172, "closest_pair_across_without_hydrogen": {"atoms": "S–O", "angstrom": 3.0}, "hydrogens_on_no_anion": 0, "oxygens_with_two_or_more_hydrogens": 0, "silicons_with_under_four_anions": 1, "quench_ps": 14.1, "structure_from_learned_potential": {"lattice_angstrom": [[10.97, 0.0, 0.0], [-5.485, 9.5, 0.0], [0.0, 0.0, 26.926]], "sites_fractional": [["W", 0.1579, 0.6588, 0.0587], ["S", 0.8245, 0.3259, 0.0011], ["S", 0.8239, 0.3253, 0.1164], ["W", 0.3228, 0.9914, 0.0579], ["S", 0.9904, 0.6583, 0.0009], ["S", 0.9906, 0.659, 0.1163], ["W", 0.1573, 0.159, 0.0586], ["S", 0.8237, 0.8256, 0.0011], ["S", 0.8247, 0.8262, 0.1172], ["W", 0.3242, 0.4925, 0.0591], ["S", 0.9903, 0.1587, 0.0008], ["S", 0.9913, 0.1592, 0.117], ["W", 0.491, 0.8259, 0.0591], ["S", 0.1579, 0.4924, 0.0009], ["S", 0.1575, 0.4931, 0.117], ["W", 0.4904, 0.3257, 0.0586], ["S", 0.1565, 0.9923, 0.0002], ["S", 0.1581, 0.9929, 0.1164], ["W", 0.6576, 0.6594, 0.0593], ["S", 0.3244, 0.3264, 0.0007], ["S", 0.3244, 0.3254, 0.1168], ["W", 0.8242, 0.9924, 0.0592], ["S", 0.4911, 0.6592, 0.0013], ["S", 0.4909, 0.6596, 0.1173], ["W", 0.6568, 0.1581, 0.0585], ["S", 0.3243, 0.8247, 0.0006], ["S", 0.3237, 0.8265, 0.1167], ["W", 0.8234, 0.4921, 0.0589], ["S", 0.4911, 0.1595, 0.0003], ["S", 0.4882, 0.1572, 0.1154], ["W", 0.9909, 0.8264, 0.0588], ["S", 0.6577, 0.4928, 0.001], ["S", 0.6568, 0.4916, 0.1169], ["W", 0.9917, 0.3255, 0.059], ["S", 0.6577, 0.9921, 0.0009], ["S", 0.6572, 0.9933, 0.117], ["O", 0.3604, 0.1327, 0.8193], ["O", 0.0667, 0.5892, 0.5042], ["O", 0.8094, 0.1873, 0.7669], ["O", 0.2472, 0.5107, 0.5403], ["O", 0.5199, 0.5503, 0.4292], ["Si", 0.0702, 0.771, 0.265], ["Si", 0.7944, 0.7366, 0.5255], ["Si", 0.6724, 0.8783, 0.2931], ["Si", 0.2037, 0.2727, 0.355], ["Si", 0.6506, 0.0958, 0.7433], ["Si", 0.2296, 0.7533, 0.6488], ["O", 0.1353, 0.8509, 0.8411], ["O", 0.1937, 0.9806, 0.5548], ["Hf", 0.6302, 0.3121, 0.6659], ["O", 0.0428, 0.5674, 0.3748], ["N", 0.7291, 0.2643, 0.8827], ["Si", 0.8082, 0.8633, 0.6849], ["O", 0.8247, 0.9451, 0.6302], ["N", 0.8121, 0.2323, 0.3906], ["O", 0.9916, 0.3158, 0.5196], ["O", 0.239, 0.8439, 0.4937], ["Si", 0.7083, 0.2683, 0.4331], ["O", 0.0542, 0.2043, 0.3861], ["Hf", 0.9277, 0.6314, 0.6673], ["Si", 0.3689, 0.8496, 0.7442], ["Si", 0.2964, 0.4115, 0.7544], ["Si", 0.294, 0.0099, 0.5054], ["Si", 0.7068, 0.1377, 0.3421], ["Si", 0.8221, 0.4842, 0.764], ["O", 0.6786, 0.438, 0.7917], ["O", 0.6342, 0.2757, 0.2086], ["O", 0.6674, 0.0468, 0.687], ["N", 0.4388, 0.0217, 0.2646], ["Si", 0.2236, 0.988, 0.8045], ["O", 0.2685, 0.2493, 0.7472], ["Hf", 0.042, 0.3931, 0.3828], ["Hf", 0.3907, 0.884, 0.3341], ["O", 0.8001, 0.6512, 0.3786], ["O", 0.6984, 0.9322, 0.2364], ["Hf", 0.8566, 0.0381, 0.406], ["N", 0.8224, 0.7503, 0.4643], ["O", 0.488, 0.5965, 0.602], ["O", 0.6946, 0.1808, 0.4831], ["O", 0.1224, 0.8142, 0.6326], ["O", 0.1072, 0.9255, 0.2444], ["O", 0.6523, 0.7389, 0.6949], ["O", 0.8695, 0.9758, 0.729], ["O", 0.6642, 0.8756, 0.4115], ["O", 0.8006, 0.0916, 0.5586], ["Hf", 0.5249, 0.5518, 0.6669], ["N", 0.2491, 0.9024, 0.7562], ["O", 0.0959, 0.6721, 0.2278], ["N", 0.4204, 0.4527, 0.7979], ["O", 0.0454, 0.1189, 0.5625], ["O", 0.5818, 0.1969, 0.7355], ["O", 0.3348, 0.7564, 0.3969], ["N", 0.6517, 0.1524, 0.8791], ["Hf", 0.0638, 0.1409, 0.7285], ["O", 0.9145, 0.6892, 0.2892], ["N", 0.9389, 0.4604, 0.8029], ["Hf", 0.474, 0.3005, 0.7758], ["O", 0.7076, 0.813, 0.5462], ["O", 0.6483, 0.5016, 0.3035], ["O", 0.1903, 0.1843, 0.3058], ["O", 0.4479, 0.0896, 0.528], ["O", 0.9835, 0.2406, 0.8377], ["O", 0.7002, 0.2318, 0.2973], ["Hf", 0.6285, 0.1382, 0.5521], ["N", 0.7052, 0.5558, 0.5306], ["O", 0.7295, 0.7727, 0.3063], ["Si", 0.4951, 0.4295, 0.2744], ["O", 0.262, 0.7318, 0.5901], ["O", 0.9161, 0.0716, 0.4757], ["Si", 0.959, 0.3146, 0.7895], ["N", 0.1159, 0.6048, 0.6806], ["Si", 0.2024, 0.5475, 0.7187], ["O", 0.9243, 0.6537, 0.7505], ["Hf", 0.0539, 0.982, 0.6072], ["O", 0.5259, 0.1171, 0.6305], ["O", 0.3279, 0.0499, 0.3611], ["O", 0.509, 0.8058, 0.3101], ["O", 0.0895, 0.0209, 0.7882], ["O", 0.1924, 0.8279, 0.3087], ["O", 0.7676, 0.0317, 0.3248], ["O", 0.5496, 0.2504, 0.4176], ["O", 0.8174, 0.4252, 0.7069], ["N", 0.1042, 0.3686, 0.7494], ["O", 0.9402, 0.9286, 0.3806], ["N", 0.2702, 0.6756, 0.7659], ["Hf", 0.0993, 0.7481, 0.5534], ["O", 0.9299, 0.5756, 0.591], ["Si", 0.7553, 0.5004, 0.5807], ["Si", 0.1168, 0.4694, 0.5053], ["O", 0.0643, 0.8035, 0.4192], ["O", 0.9215, 0.815, 0.6694], ["Si", 0.723, 0.9333, 0.5842], ["O", 0.5272, 0.9501, 0.7685], ["N", 0.5641, 0.9179, 0.5943], ["O", 0.1135, 0.1133, 0.6639], ["O", 0.464, 0.2586, 0.2764], ["O", 0.5006, 0.3624, 0.6989], ["O", 0.7929, 0.4348, 0.4436], ["N", 0.7087, 0.5246, 0.6393], ["Si", 0.9516, 0.1543, 0.5265], ["O", 0.213, 0.424, 0.3449], ["Si", 0.5312, 0.9771, 0.6489], ["Hf", 0.148, 0.688, 0.4309], ["Hf", 0.2596, 0.0552, 0.2889], ["O", 0.555, 0.0404, 0.3656], ["O", 0.3313, 0.2794, 0.3887], ["Si", 0.3783, 0.1666, 0.4057], ["Si", 0.9168, 0.7949, 0.4111], ["O", 0.4612, 0.7481, 0.4921], ["O", 0.1541, 0.4809, 0.4456], ["Hf", 0.4894, 0.7118, 0.4246], ["Hf", 0.415, 0.6907, 0.5605], ["Hf", 0.1095, 0.7093, 0.7897], ["O", 0.9377, 0.8045, 0.5594], ["Si", 0.5701, 0.1953, 0.2596], ["O", 0.2906, 0.0929, 0.4568], ["O", 0.7022, 0.3302, 0.5839], ["Hf", 0.6848, 0.5373, 0.4504], ["N", 0.3853, 0.853, 0.6792], ["Si", 0.7749, 0.657, 0.3179], ["N", 0.3338, 0.513, 0.702], ["H", 0.7092, 0.2742, 0.1899], ["H", 0.4212, 0.9612, 0.2336], ["H", 0.6615, 0.8692, 0.2083], ["H", 0.058, 0.659, 0.1943], ["H", 0.8958, 0.4427, 0.8381], ["H", 0.0674, 0.2938, 0.8575], ["H", 0.4829, 0.5519, 0.8107], ["H", 0.0003, 0.947, 0.8009]]}, "structure_after_r2scan": {"lattice_angstrom": [[10.97, 0.0, 0.0], [-5.485, 9.5, 0.0], [0.0, 0.0, 26.926]], "sites_fractional": [["W", 0.1486, 0.61, 0.0564], ["S", 0.8131, 0.2772, 0.9987], ["S", 0.8144, 0.2761, 0.1137], ["W", 0.3116, 0.9426, 0.056], ["S", 0.9783, 0.6085, 0.9988], ["S", 0.9792, 0.6093, 0.1144], ["W", 0.1446, 0.1091, 0.0566], ["S", 0.812, 0.7758, 0.9983], ["S", 0.8124, 0.7764, 0.1152], ["W", 0.3145, 0.4451, 0.0569], ["S", 0.979, 0.1087, 0.9981], ["S", 0.979, 0.109, 0.1149], ["W", 0.4766, 0.7729, 0.0565], ["S", 0.1475, 0.4434, 0.9983], ["S", 0.1467, 0.4435, 0.1148], ["W", 0.4817, 0.2781, 0.057], ["S", 0.1448, 0.943, 0.998], ["S", 0.1459, 0.9429, 0.1145], ["W", 0.6454, 0.609, 0.0569], ["S", 0.3138, 0.2771, 0.9987], ["S", 0.3137, 0.2769, 0.1153], ["W", 0.813, 0.9425, 0.0566], ["S", 0.4799, 0.6088, 0.9979], ["S", 0.4801, 0.6094, 0.1158], ["W", 0.6453, 0.1102, 0.0564], ["S", 0.3123, 0.7761, 0.9977], ["S", 0.3124, 0.777, 0.1149], ["W", 0.8067, 0.4419, 0.0568], ["S", 0.4789, 0.1101, 0.9984], ["S", 0.4771, 0.1074, 0.1143], ["W", 0.9788, 0.7771, 0.0565], ["S", 0.6442, 0.4436, 0.9976], ["S", 0.644, 0.4442, 0.1162], ["W", 0.9819, 0.276, 0.0563], ["S", 0.6449, 0.942, 0.9986], ["S", 0.6446, 0.9417, 0.1145], ["O", 0.3707, 0.1567, 0.82], ["O", 0.063, 0.5973, 0.5053], ["O", 0.802, 0.2114, 0.7632], ["O", 0.2525, 0.5252, 0.5357], ["O", 0.5393, 0.5845, 0.4216], ["Si", 0.0812, 0.8, 0.2633], ["Si", 0.8021, 0.7542, 0.5236], ["Si", 0.6611, 0.8832, 0.3014], ["Si", 0.2221, 0.3007, 0.3541], ["Si", 0.6433, 0.1169, 0.7392], ["Si", 0.2295, 0.7625, 0.6469], ["O", 0.158, 0.8846, 0.8494], ["O", 0.2006, 0.993, 0.5535], ["Hf", 0.5891, 0.3196, 0.6576], ["O", 0.0539, 0.587, 0.3705], ["N", 0.6753, 0.1948, 0.8773], ["Si", 0.8089, 0.8686, 0.6863], ["O", 0.8282, 0.9504, 0.6307], ["N", 0.8209, 0.2505, 0.3915], ["O", 0.9925, 0.3304, 0.5285], ["O", 0.2327, 0.8487, 0.4916], ["Si", 0.7218, 0.2925, 0.434], ["O", 0.0614, 0.2235, 0.3784], ["Hf", 0.9202, 0.6314, 0.6661], ["Si", 0.365, 0.8639, 0.7442], ["Si", 0.2973, 0.4261, 0.7558], ["Si", 0.2984, 0.0156, 0.5047], ["Si", 0.7105, 0.1521, 0.3447], ["Si", 0.834, 0.5178, 0.775], ["O", 0.6889, 0.452, 0.8048], ["O", 0.649, 0.2552, 0.205], ["O", 0.6634, 0.0563, 0.6857], ["N", 0.4519, 0.0297, 0.2689], ["Si", 0.2342, 0.0108, 0.8081], ["O", 0.2729, 0.2662, 0.7485], ["Hf", 0.049, 0.4123, 0.3784], ["Hf", 0.3874, 0.9067, 0.3411], ["O", 0.8114, 0.6699, 0.3758], ["O", 0.6489, 0.9211, 0.2444], ["Hf", 0.8733, 0.0643, 0.4084], ["N", 0.8357, 0.7671, 0.4625], ["O", 0.4884, 0.6149, 0.599], ["O", 0.7109, 0.2095, 0.4842], ["O", 0.1245, 0.8258, 0.6313], ["O", 0.1265, 0.9552, 0.2408], ["O", 0.6522, 0.7437, 0.6926], ["O", 0.8711, 0.9845, 0.7296], ["O", 0.6833, 0.9079, 0.4188], ["O", 0.8034, 0.0981, 0.5584], ["Hf", 0.5156, 0.5559, 0.6646], ["N", 0.2474, 0.9128, 0.7621], ["O", 0.1095, 0.6965, 0.2293], ["N", 0.4108, 0.4685, 0.8033], ["O", 0.0522, 0.1324, 0.5668], ["O", 0.5696, 0.2125, 0.7303], ["O", 0.3299, 0.7774, 0.4014], ["N", 0.5903, 0.0873, 0.884], ["Hf", 0.065, 0.1515, 0.732], ["O", 0.9237, 0.7224, 0.2856], ["N", 0.9474, 0.4732, 0.8097], ["Hf", 0.4905, 0.335, 0.7808], ["O", 0.7143, 0.8304, 0.543], ["O", 0.6621, 0.5166, 0.2992], ["O", 0.2176, 0.2164, 0.3049], ["O", 0.4553, 0.0758, 0.5228], ["O", 0.9702, 0.2288, 0.8302], ["O", 0.7075, 0.2463, 0.2992], ["Hf", 0.6341, 0.1492, 0.5526], ["N", 0.7094, 0.5738, 0.5272], ["O", 0.7277, 0.7836, 0.3072], ["Si", 0.5167, 0.45, 0.2631], ["O", 0.267, 0.7458, 0.5883], ["O", 0.9457, 0.1087, 0.4762], ["Si", 0.9543, 0.3267, 0.7877], ["N", 0.1157, 0.6114, 0.6763], ["Si", 0.1994, 0.5595, 0.7179], ["O", 0.9395, 0.6886, 0.7718], ["Hf", 0.062, 0.9916, 0.6101], ["O", 0.5215, 0.1207, 0.6247], ["O", 0.3417, 0.0775, 0.3607], ["O", 0.5105, 0.8121, 0.331], ["O", 0.0938, 0.0338, 0.7909], ["O", 0.1973, 0.8563, 0.309], ["O", 0.7659, 0.0418, 0.3274], ["O", 0.5608, 0.2774, 0.4197], ["O", 0.8276, 0.4749, 0.7175], ["N", 0.1014, 0.3826, 0.749], ["O", 0.9469, 0.9489, 0.3804], ["N", 0.2646, 0.689, 0.7642], ["Hf", 0.0975, 0.7599, 0.5539], ["O", 0.9272, 0.585, 0.589], ["Si", 0.7518, 0.5114, 0.5778], ["Si", 0.1114, 0.4776, 0.5065], ["O", 0.0737, 0.8202, 0.4139], ["O", 0.9216, 0.8166, 0.6726], ["Si", 0.7261, 0.9405, 0.5852], ["O", 0.525, 0.9706, 0.7666], ["N", 0.5671, 0.9239, 0.5944], ["O", 0.1113, 0.1129, 0.6689], ["O", 0.4803, 0.2724, 0.2688], ["O", 0.5372, 0.4226, 0.7138], ["O", 0.8073, 0.4612, 0.4405], ["N", 0.7103, 0.5344, 0.6366], ["Si", 0.9613, 0.1707, 0.5308], ["O", 0.2347, 0.4544, 0.3479], ["Si", 0.5293, 0.986, 0.6473], ["Hf", 0.1402, 0.6936, 0.4328], ["Hf", 0.2779, 0.0823, 0.286], ["O", 0.5604, 0.0605, 0.3702], ["O", 0.3366, 0.2986, 0.3927], ["Si", 0.3887, 0.1886, 0.4073], ["Si", 0.926, 0.8132, 0.409], ["O", 0.4635, 0.7549, 0.4864], ["O", 0.1294, 0.4758, 0.4456], ["Hf", 0.5028, 0.7418, 0.4172], ["Hf", 0.4191, 0.7056, 0.556], ["Hf", 0.1228, 0.7286, 0.8032], ["O", 0.9395, 0.8206, 0.5599], ["Si", 0.5822, 0.2005, 0.2582], ["O", 0.3007, 0.1062, 0.457], ["O", 0.6875, 0.3401, 0.5778], ["Hf", 0.6899, 0.5551, 0.4481], ["N", 0.3811, 0.8671, 0.6787], ["Si", 0.7811, 0.6722, 0.3157], ["N", 0.3325, 0.5257, 0.7031], ["H", 0.7264, 0.2493, 0.1902], ["H", 0.4333, 0.9639, 0.2394], ["H", 0.6438, 0.8639, 0.2164], ["H", 0.0665, 0.6652, 0.1968], ["H", 0.909, 0.4528, 0.8452], ["H", 0.0459, 0.2668, 0.854], ["H", 0.4684, 0.5686, 0.8158], ["H", 0.0055, 0.9491, 0.7987]]}, "definitions": "The barrier for holes is the channel's valence edge less the insulator's, and that for electrons is the insulator's conduction edge less the channel's. By our own rule, the glass's valence edge passes over one filled level for every 20 anions, which in oxides usually puts it 0.2 to 0.7 eV under the highest, and with nitrogen can put it further. Its conduction edge passes over up to as many empty levels that are spread over fewer than ten atoms.", "run_times": ["r²SCAN and HSE06 on the channel in our DFT code, 2 runs (3 to 12 atoms): 22 to 28 s each on 16 vCPUs (AMD EPYC, Intel Xeon).", "melt, quench and vibrations of the glass with PET-MAD, 6 runs (113 atoms): 1,573 to 2,464 s each on 4 vCPUs (AMD EPYC, Intel Xeon).", "r²SCAN relaxation of the glass in our DFT code, 6 runs (113 atoms): 252 to 396 s each on 16 vCPUs (AMD EPYC).", "levels of the glass in our DFT code, once with HSE06 and twice with dielectric-dependent PBE0, 6 runs (113 atoms): 564 to 727 s each on 16 vCPUs (AMD EPYC, Intel Xeon).", "melt and quench of the film with PET-MAD, 16 runs (133 atoms): 2,089 to 2,672 s each on 4 vCPUs (AMD EPYC).", "relaxation of the sheet on the film with PET-MAD and D3, 16 runs (169 atoms): 329 to 897 s each on 4 vCPUs (AMD EPYC).", "r²SCAN+rVV10 relaxation of the stack in our DFT code, 16 runs (169 atoms): 70 to 171 s each on 16 vCPUs (AMD EPYC, Intel Xeon)."]}